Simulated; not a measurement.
{"formula": "ZnGa2Te3S", "space_group": "P1", "property": "infrared spectrum", "method": {"name": "r²SCAN+rVV10, from the harmonic vibrations at Γ and the Born charges, with the response to a field in r²SCAN", "program": "dft", "known_error": "In our tests of r²SCAN on 200 measured infrared and Raman lines of 41 crystals, half of the frequencies were within 1.6% and nine in ten within 7%, soft ones worst, but no intensity was compared with a measurement."}, "notes": ["By symmetry, the optical modes are 18A, seen in both Raman and infrared spectra.", "Only a few kinds of bond are examined in naming a mode's motion, so it may also stretch others.", "The lines are at their harmonic, transverse frequencies. Stability away from Γ wasn't calculated. Intensities are areas, averaged over directions and for a mole of the formula as it's written. A relative one has the largest as 100. Only the main shares of the kinetic energy are given.", "The values leave out spin–orbit coupling.", "The remaining notes are on the crystal's structure and ground state.", "The gap in r²SCAN+rVV10 is typically 20 to 30% too narrow, by our tests.", "With spin–orbit coupling a gap in r²SCAN+rVV10 is usually too narrow, so it needn't be nearer the real one than the gap without."], "values": {"infrared_active_lines": 18, "strongest_line_cm-1": 317, "its_intensity_km_per_mol": 456, "total_intensity_km_per_mol": 1591, "highest_polar_longitudinal_frequency_cm-1": 340, "lines": [{"frequency_cm-1": 65, "symmetry": "A", "relative_intensity": 0, "raman_active": true, "kinetic_energy": "Te 63%, Zn 20%"}, {"frequency_cm-1": 71, "symmetry": "A", "relative_intensity": 1, "raman_active": true, "kinetic_energy": "Te 61%, Ga 19%, Zn 15%"}, {"frequency_cm-1": 80, "symmetry": "A", "relative_intensity": 0, "raman_active": true, "kinetic_energy": "Te 54%, Ga 27%, Zn 17%"}, {"frequency_cm-1": 86, "symmetry": "A", "relative_intensity": 0, "raman_active": true, "kinetic_energy": "Te 54%, Ga 23%, Zn 22%"}, {"frequency_cm-1": 96, "symmetry": "A", "relative_intensity": 0, "raman_active": true, "kinetic_energy": "Te 48%, Ga 33%"}, {"frequency_cm-1": 106, "symmetry": "A", "relative_intensity": 5, "raman_active": true, "kinetic_energy": "Te 82%, Ga 17%"}, {"frequency_cm-1": 143, "symmetry": "A", "relative_intensity": 6, "raman_active": true, "kinetic_energy": "Te 34%, S 27%, Zn 24%"}, {"frequency_cm-1": 155, "symmetry": "A", "relative_intensity": 6, "raman_active": true, "kinetic_energy": "Te 58%, Ga 20%"}, {"frequency_cm-1": 167, "symmetry": "A", "relative_intensity": 8, "raman_active": true, "kinetic_energy": "Te 53%, Zn 30%"}, {"frequency_cm-1": 172, "symmetry": "A", "relative_intensity": 13, "raman_active": true, "kinetic_energy": "Zn 43%, Te 42%"}, {"frequency_cm-1": 177, "symmetry": "A", "relative_intensity": 19, "raman_active": true, "kinetic_energy": "Zn 49%, Te 44%"}, {"frequency_cm-1": 192, "symmetry": "A", "relative_intensity": 34, "raman_active": true, "kinetic_energy": "Ga 61%, Te 38%"}, {"frequency_cm-1": 204, "symmetry": "A", "relative_intensity": 37, "raman_active": true, "kinetic_energy": "Ga 67%, Te 33%"}, {"frequency_cm-1": 212, "symmetry": "A", "relative_intensity": 9, "raman_active": true, "kinetic_energy": "Ga 69%, Te 24%"}, {"frequency_cm-1": 218, "symmetry": "A", "relative_intensity": 20, "raman_active": true, "kinetic_energy": "Ga 74%, Te 25%"}, {"frequency_cm-1": 245, "symmetry": "A", "relative_intensity": 26, "raman_active": true, "kinetic_energy": "S 50%, Ga 27%, Zn 22%"}, {"frequency_cm-1": 305, "symmetry": "A", "relative_intensity": 64, "raman_active": true, "kinetic_energy": "S 76%, Ga 20%", "motion": "stretches Ga–S and Zn–S"}, {"frequency_cm-1": 317, "symmetry": "A", "relative_intensity": 100, "raman_active": true, "kinetic_energy": "S 81%, Ga 19%", "motion": "stretches Ga–S"}]}, "structure": {"cell": {"a": 5.817, "b": 5.843, "c": 6.986, "alpha": 114.53, "beta": 113.03, "gamma": 91.38}, "sites": [["Zn", "1a", 0, 0, 0], ["Ga", "1a", 0.5345, 0.5364, 0.0028], ["Ga", "1a", 0.7601, 0.3014, 0.5267], ["Te", "1a", 0.147, 0.1331, 0.7376], ["Te", "1a", 0.3871, 0.8898, 0.2806], ["Te", "1a", 0.9236, 0.4291, 0.2779], ["S", "1a", 0.6452, 0.6459, 0.7617]], "relaxed_in": "r²SCAN+rVV10", "starting_structure": "a calculated one from the Open Quantum Materials Database"}, "ground_state": {"method": "r²SCAN+rVV10", "program": "dft", "energy_above_hull_meV_per_atom": 29, "magnetic_order": "none"}, "notes_on_the_results": {"notes": ["The Born charges, as means over directions and each element's atoms, are 2.07 for Zn, 2.59 for Ga, −1.58 for Te and −2.52 for S. A line's dipole needn't follow from the mean Born charges, since their principal values run from −2.15 to −0.56 for Te and from −3.25 to −1.57 for S."]}, "run_times": {"this_property": ["r²SCAN+rVV10 finite-difference Γ-point phonons with their ground state (7 atoms, 96 k-points): 2.1 min on 16 vCPUs (AMD EPYC).", "r²SCAN DFPT permittivity and Born charges with their ground state (7 atoms, 96 k-points, 294-point k-mesh for the density and further k-points of its own for the field's response): 91 s on 16 vCPUs (AMD EPYC).", "Together these used 58 vCPU-minutes."]}}